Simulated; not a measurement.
{"property": "capture of carriers at a defect's level", "host": "zinc-blende GaAs", "formula": "GaAs", "space_group": "F-43m", "defect": "O on a site of As next to a vacancy of Ga", "symbol": "O_As–v_Ga", "level": "(-1/-2)", "series": ["Capture at the levels of O_As–v_Ga in zinc-blende GaAs", "Capture at the (-1/-2) level of O_As in zinc-blende GaAs, alone and with a neighbouring defect", "Capture at the (-1/-2) level of v_Ga in zinc-blende GaAs, alone and with a neighbouring defect"], "method": "Every value is calculated by DFT, and not measured, in our plane-wave PAW DFT code. Each is under its method's name: the screened hybrid HSE06; DD-r²SCAN, which is r²SCAN with a share of 1/ε∞ = 0.086 of unscreened exact exchange; the middle-range hybrid HISS; or plain r²SCAN, whose gap is too narrow. The cell has 216 sites, on r²SCAN's lattice, with one mean-value k-point and smooth cutoffs centred on 510 eV (HSE06 and HISS) and 540 eV (DD-r²SCAN and r²SCAN). The defect's runs and the band edges take large frozen cores for As. Each charge's start came from a search of many sites, shapes and spins in r²SCAN and HSE06, on an earlier build. HSE06 relaxed those starts. To find two states that a downhill path joins, one charge's structure is then given the other charge and relaxed. Each method relaxed both states at those spins, and followed each along the line through the minima, with closed shells kept unpolarised. Lower electronic states were searched for at both minima's structures, and not at the other points. The points take a looser SCF tolerance than the default, which moved a test's energy by under 0.2 meV. Where the carrier leaves its orbital on the defect, the difference of the two curves is extended as a straight line. Levels have Kumagai and Oba's correction (Phys. Rev. B 89, 195205), and count from that method's own band edges. The ions beyond the cell are added, as a second vibration that a point charge displaces, to the relaxation energies, Huang–Rhys factors, light, barriers and cross-sections. Cross-sections follow Alkauskas, Yan and Van de Walle (Phys. Rev. B 90, 075202), on each method's anharmonic curves. All take HSE06's electron–phonon coupling with the bands within 26 meV of the edge, uncorrected for the cell's charge, and a point charge's Sommerfeld factor at HSE06's harmonic mean mass. That analysis is by our own code. There is no spin–orbit coupling, dispersion term, vibrational entropy or narrowing of the gap by vibrations.", "lab_check": {"result": "This kind missed most of the marks that were set before it was compared with measurements. Only its levels passed. The figures are HSE06's, mostly for Si, Ge and GaN, and no gate oxide or silicon nitride was checked.", "levels": "Passed in HSE06 and DD-r²SCAN, and missed in the other two. 55 of 57 were found, and missed by 0.13 eV on average (10% of the gap), and by up to 0.67. DD-r²SCAN's missed by 0.13, HISS's by 0.18 and r²SCAN's by 0.28. Differences within a host missed by 0.14 eV, which is 90% of their mean size, though those over 0.2 eV had the right sign in 93% of pairs. The only three in oxides (Ga₂O₃ and ZnO) were all about 0.4 eV too shallow (34 to 71% of their depth). HSE06's gaps of GaN and AlN are 8% too narrow, and the other hybrids' 5 to 16% too wide. Oxides' gaps may be further off.", "relaxation_energies": "Missed. 20 were too large by 0.17 eV on average (53% of the measured mean), as an offset and not a factor, and the other hybrids' were larger still. In GaN about 0.07 eV of that comes from how the measured ones are defined. Changes within a host were good to 28%, and those over 0.1 eV had the right sign in 96% of pairs. Ten phonon energies were 37% too low, largely as they leave out the ions beyond the cell.", "light": "Missed. All 16 energies were too low, by 0.45 eV on average (17%; DD-r²SCAN's missed by 12% and HISS's by 11%) and by up to 1.3 in ZnO, though changes over 0.2 eV within a host all had the right sign. Ten widths in GaN were within 11% on average, but their order was unreliable.", "cross_sections": "Missed badly. 30 of 44 got a value. The 16 that release under three times their relaxation energy were off by a median factor of 10, and by up to 10⁵. The other 14 were off by a median factor of about 6,000, and by up to 10¹⁰ or more, nearly all too low, as were all 7 at attractive centres.", "barriers": "Missed. The cross-sections' own had a value for only 11, which missed by 0.02 eV on average, or as much as their size. Of the 16 classical barriers on the curves, 8 were under 0.1 eV, and the rest were 0.12 to 2.3 eV. So a high barrier or a small cross-section here doesn't show that the real capture is slow."}, "known_error": "A random sample, of 69 levels of 25 defects, was repeated in HSE06 in a cell about twice as large, at one k-point. In gaps over 2 eV the levels moved by 0.3% of the gap on average, the relaxation energies by 1.5% of their mean and the barriers by 5% of theirs. In narrower gaps those were 1.3%, 7% and 27%, the last mostly in a few cases. Cross-sections typically moved under twofold, but at worst by over 10⁵ (in Ge). By the later, fuller set of those repeats, about one in nine distances between the minima, and one in seven Huang–Rhys factors, moved by 10% or more. Searching 26 crossings in all coordinates changed their barriers by about 20% of their mean, and lowered 5 by over 0.1 eV. In a small cell, VASP's HSE06 repeated 172 sums of the two relaxation energies to 0.3% of their mean in the wider gaps, and to 0.5% in the narrower. In one more it ended in another electronic state, and was 55% higher. A barrier that rests on an extended curve is rough. Searching 61 defects again, with three times the random moves, found a lower state at 7 of their 183 stable charges (4%).", "definitions": "Q is the mass-weighted distance along the straight line from the higher charge's minimum (x = 0) to the lower's (x = 1). A charge's relaxation energy is its energy at the other's structure above its own minimum. Its phonon energy is from the cell's curvature along Q about that minimum, and its Huang–Rhys factor counts the phonons in its relaxation. A barrier on the curves is the least classical energy at which the two states meet, with the carrier at its band's edge. Tunnelling or a crossing off the line can make a real activation energy far lower, and a repulsive centre's field adds to it. Marcus's is (released − λ)²/4λ, for the mean relaxation energy λ, where the two are within twofold. A capture is inverted if it releases more than the final charge's relaxation energy. Light's energies are vertical ones, between the level and that band's edge. They're given where they lie in the gap and both charges keep the carrier on the defect, and don't show that it glows. A width is at half height, for a Gaussian. It takes one vibration along the line for all those in the cell, and so is narrower than they would give wherever soft and stiff ones both take part. A cross-section is for direct capture by many phonons alone, into one final structure, and is the coefficient over √(3kT/m), with the density-of-states mass. It leaves out capture through excited or hydrogen-like states, other vibrations, Auger capture and light, so a real one can be far larger. The carrier is taken to be in its band, though many oxides trap holes by themselves. A host's atom between the sites, with an empty site beside it, has sometimes just swung aside by about 1 Å, with its bonds whole. A small v is a vacancy.", "notes_with_values_in_HSE06_unless_they_name_another_method": ["Some of these results are doubtful; see the notes after them."], "band_gap_eV": {"HSE06": 1.35, "DD-r²SCAN": 1.35, "HISS": 1.72, "r²SCAN": 0.96}, "level_above_valence_band_eV": {"HSE06": 0.49, "DD-r²SCAN": 0.52, "HISS": 0.7, "r²SCAN": 0.35}, "distance_between_the_minima_u½Å": {"HSE06": 3.23, "DD-r²SCAN": 3.13, "HISS": 3.99, "r²SCAN": 2.26}, "longest_move_of_an_atom_Å": {"HSE06": 0.21, "DD-r²SCAN": 0.21, "HISS": 0.32, "r²SCAN": 0.09}, "part_of_each_relaxation_energy_from_ions_beyond_the_cell_eV": 0.01, "states": [{"charge": -1, "net_spin_μB": 1, "structure_in_HSE06": "One O lies 0.59 Å from a 4-fold site of As, with 3 Ga at 1.99 Å. A 4-fold site of Ga is empty, 3.05 Å from the O.", "relaxation_energy_eV": {"HSE06": 0.14, "DD-r²SCAN": 0.13, "HISS": 0.24, "r²SCAN": 0.09}, "phonon_energy_meV": {"HSE06": 11, "DD-r²SCAN": 11, "HISS": 12, "r²SCAN": 12}, "Huang_Rhys_factor": {"HSE06": 12.0, "DD-r²SCAN": 11.0, "HISS": 18.0, "r²SCAN": 6.8}}, {"charge": -2, "net_spin_μB": 0, "structure_in_HSE06": "One O lies 0.59 Å from a 4-fold site of As, with 3 Ga at 1.99 Å. A 4-fold site of Ga is empty, 3.04 Å from the O.", "relaxation_energy_eV": {"HSE06": 0.23, "DD-r²SCAN": 0.22, "HISS": 0.37, "r²SCAN": 0.12}, "phonon_energy_meV": {"HSE06": 13, "DD-r²SCAN": 13, "HISS": 14, "r²SCAN": 13}, "Huang_Rhys_factor": {"HSE06": 17.0, "DD-r²SCAN": 16.0, "HISS": 26.0, "r²SCAN": 8.5}}], "electron_capture": {"reaction": "O_As–v_Ga(-1) + e⁻ → O_As–v_Ga(-2)", "centre": "repulsive", "energy_released_eV": {"HSE06": 0.86, "DD-r²SCAN": 0.83, "HISS": 1.02, "r²SCAN": 0.6}, "barrier_rests_on_an_extended_curve_in": "HISS", "barrier_on_the_curves_eV": {"HSE06": 0.3, "DD-r²SCAN": 0.28, "HISS": 0.29, "r²SCAN": 0.34}, "Marcus's_barrier_eV": {"HSE06": 0.6, "DD-r²SCAN": 0.6, "HISS": 0.43, "r²SCAN": 0.59}, "emitted_light_eV": {"HSE06": 0.63, "DD-r²SCAN": 0.6, "HISS": 0.65, "r²SCAN": 0.48}, "its_width_at_0_K_eV": {"HSE06": 0.15, "DD-r²SCAN": 0.15, "HISS": 0.18, "r²SCAN": 0.11}, "absorbed_light_that_frees_the_carrier_eV": {"HSE06": 1.0, "DD-r²SCAN": 0.96, "HISS": 1.26, "r²SCAN": 0.69}, "doubts_on_the_cross_section": "In HSE06 the capture releases over three times its relaxation energy, where one vibration gives far too little, and other routes usually take over. The coupling is that of one of several orbitals of nearly the same energy, so the carrier's own may differ.", "direct_multiphonon_cross_section_at_300_K_cm²": {"HSE06": 5.3e-22, "DD-r²SCAN": 1.2e-21, "HISS": 1.1e-21, "r²SCAN": 2.4e-22}, "its_range_among_the_hybrids_in_decades": 0.4, "in_HSE06": {"coupling_eV_per_u½Å": 0.0009, "coupling_taken_at": "O_As–v_Ga(-2)", "Sommerfeld_factor_at_300_K": 0.24, "coefficient_at_300_K_cm³_per_s": 2.5e-14, "cross_section_cm²": {"150 K": "under 1e-24", "450 K": 1.2e-20}, "its_activation_energy_near_300_K_eV": 0.23}}, "hole_capture": {"reaction": "O_As–v_Ga(-2) + h⁺ → O_As–v_Ga(-1)", "centre": "attractive", "energy_released_eV": {"HSE06": 0.49, "DD-r²SCAN": 0.52, "HISS": 0.7, "r²SCAN": 0.35}, "barrier_rests_on_an_extended_curve_in": "HSE06, DD-r²SCAN, HISS and r²SCAN", "barrier_on_the_curves_eV": {"HSE06": "0.3 to 0.4, by where the extension begins", "DD-r²SCAN": "0.3 to 0.6, by where the extension begins", "HISS": "0.3 to 0.7, by where the extension begins", "r²SCAN": 0.28}, "Marcus's_barrier_eV": {"HSE06": 0.13, "DD-r²SCAN": 0.16, "HISS": 0.13, "r²SCAN": 0.15}, "emitted_light_eV": {"HSE06": 0.35, "DD-r²SCAN": 0.39, "HISS": 0.46, "r²SCAN": 0.26}, "its_width_at_0_K_eV": {"HSE06": 0.08, "DD-r²SCAN": 0.08, "HISS": 0.09, "r²SCAN": 0.08}, "absorbed_light_that_frees_the_carrier_eV": {"HSE06": 0.73, "DD-r²SCAN": 0.74, "HISS": 1.07, "r²SCAN": 0.48}, "doubts_on_the_cross_section": "An attractive centre often captures much faster through its hydrogen-like states.", "direct_multiphonon_cross_section_at_300_K_cm²": {"r²SCAN": 6.2e-16}, "in_HSE06": {"coupling_eV_per_u½Å": 0.024, "coupling_taken_at": "O_As–v_Ga(-1)", "Sommerfeld_factor_at_300_K": 8.7}}, "agreement_between_methods": {"the_level_lies": {"in the gap's lower half": "HSE06, DD-r²SCAN, HISS and r²SCAN"}, "the_electron's_capture_is": {"inverted": "HSE06, DD-r²SCAN, HISS and r²SCAN"}, "the_hole's_capture_is": {"inverted": "HSE06, DD-r²SCAN, HISS and r²SCAN"}, "range_of_λ_among_the_hybrids_as_percent_of_its_mean": 57}, "atoms_in_HSE06": {"orbital_that_takes_the_carrier": "By Löwdin's projections at x = 0.5 and one k-point, which can make like atoms differ, it has 33% on As3 (mostly p) and 12% on As2 (mostly p), and 18% on the half of the atoms that is furthest from the defect.", "bonds_and_near_distances_that_change_most_Å_from_-1_to_-2": ["As3–O1 4.474 → 4.289", "As3–As1 3.616 → 3.482", "As2–As3 3.587 → 3.505", "Ga5–As3 2.456 → 2.415", "As2–Ga4 2.454 → 2.415", "As5–Ga5 2.450 → 2.480", "Ga6–As6 2.451 → 2.481", "Ga5–As4 2.466 → 2.494", "Ga7–As7 2.450 → 2.478"], "shortest_distances_between_a_vacancy's_neighbours_Å": ["As–As 3.51 → 3.48 (4.01 in the perfect crystal)", "As–As 3.59 → 3.50 (4.01 in the perfect crystal)", "As–As 3.62 → 3.48 (4.01 in the perfect crystal)", "As–O 4.28 → 4.28 (4.01 in the perfect crystal)", "As–O 4.30 → 4.29 (4.01 in the perfect crystal)", "As–O 4.47 → 4.29 (4.01 in the perfect crystal)"], "columns": "atom | place at x = 0, in Å from the defect's middle | move to x = 1, in Å | moments at x = 0 and 1, in μB | Bader charges likewise", "nearest_atoms": ["O1 | -0.88 -0.88 0.88 | 0.00 0.00 0.00 | 0.00 0.00 | -1.30 -1.30", "Ga1 | -1.84 0.59 1.81 | 0.03 0.02 0.00 | 0.00 0.00 | 1.08 1.08", "Ga2 | 0.59 -1.84 1.82 | 0.02 0.02 0.00 | 0.00 0.00 | 1.09 1.08", "Ga3 | -1.83 -1.82 -0.59 | 0.01 0.01 -0.01 | 0.00 0.00 | 1.08 1.08", "As1 | -0.32 2.15 -2.10 | -0.01 -0.03 -0.03 | 0.03 0.00 | -0.67 -0.65", "As2 | 2.18 -0.31 -2.09 | -0.06 -0.03 -0.05 | 0.10 0.00 | -0.66 -0.65", "As3 | 2.28 2.25 0.42 | -0.15 -0.12 -0.07 | 0.44 0.00 | -0.58 -0.65", "Ga4 | 0.96 -1.82 -3.59 | 0.03 -0.03 -0.04 | 0.03 0.00 | 0.78 0.77", "As4 | -0.53 2.18 3.25 | 0.03 0.03 -0.01 | 0.00 0.00 | -0.82 -0.82", "Ga5 | 0.87 3.65 1.86 | 0.12 -0.01 -0.01 | 0.03 0.00 | 0.79 0.77", "Ga6 | 3.68 0.88 1.88 | -0.04 0.11 -0.03 | 0.03 0.00 | 0.79 0.77", "Ga7 | 3.71 3.71 -0.93 | -0.07 -0.07 0.11 | 0.02 0.00 | 0.80 0.78", "As5 | -0.55 5.11 0.50 | 0.03 -0.02 0.03 | 0.00 0.00 | -0.82 -0.83", "As6 | 5.13 -0.55 0.52 | -0.04 0.03 0.01 | 0.00 0.00 | -0.82 -0.83", "As7 | 5.14 2.30 -2.33 | -0.04 0.00 0.03 | 0.00 0.00 | -0.82 -0.83"]}, "curves_in_HSE06": {"columns": "x | Q in u½Å | the cell's energy in eV above its own minimum, of O_As–v_Ga(-1) | of O_As–v_Ga(-2). Brackets mark a point that the curve leaves out, as one charge's electrons are changing their state there or before it, and a dash one that wasn't obtained.", "points": ["-3.71 | -12.00 | 2.584 | –", "-2.73 | -8.83 | 1.394 | (2.717)", "-1.84 | -5.94 | 0.615 | 1.667", "-0.98 | -3.18 | 0.167 | 0.840", "0.00 | 0.00 | 0.000 | 0.216", "0.25 | 0.81 | 0.009 | 0.122", "0.50 | 1.62 | 0.036 | 0.054", "0.75 | 2.42 | 0.076 | 0.014", "1.00 | 3.23 | 0.127 | 0.000", "1.81 | 5.84 | (0.359) | 0.139", "2.68 | 8.65 | – | 0.599", "3.56 | 11.52 | – | 1.395", "4.52 | 14.59 | – | 2.578"]}, "host_crystal": {"primitive_cell_Å": ["2.8340 -2.8341 0.0000", "-2.8340 0.0000 -2.8340", "2.8340 2.8341 0.0000"], "supercell_matrix": [[3, 6, 3], [3, 0, 3], [3, 0, -3]], "nearest_image_Å": 17, "means_over_directions_in_r²SCAN": {"optical_permittivity": 11.67, "static_permittivity": 13.6, "mean_longitudinal_optical_phonon_meV": 36}, "masses_of_one_band_and_valley_in_HSE06": {"electron": {"density_of_states": 0.061, "harmonic_mean": 0.061}, "hole": {"density_of_states": 0.58, "harmonic_mean": 0.13}}}, "notes_on_the_results": {"notes_with_values_in_HSE06_unless_they_name_another_method": ["In this host bonds that should be equal can come out slightly unequal. "]}, "run_times": ["HSE06 relaxation and search for lower electronic states in our DFT code, 3 runs (215 atoms): 48 to 102 s each on one H100.", "HSE06 in our DFT code: both charges' relaxations, the points of both curves, and the searches for lower electronic states (215 atoms): 457 s on one H100.", "HSE06 relaxation of the perfect supercell, and band edges in the primitive cell, in our DFT code (216 atoms): 16 s on one H100.", "HSE06 electron–phonon couplings with the band edges in our DFT code (215 atoms): 510 s on one H100.", "DD-r²SCAN in our DFT code: both charges' relaxations, the points of both curves, and the searches for lower electronic states (215 atoms): 615 s on one H100.", "DD-r²SCAN relaxation of the perfect supercell, and band edges in the primitive cell, in our DFT code (216 atoms): 33 s on one H100.", "HISS in our DFT code: both charges' relaxations, the points of both curves, and the searches for lower electronic states (215 atoms): 514 s on one H100.", "HISS relaxation of the perfect supercell, and band edges in the primitive cell, in our DFT code (216 atoms): 32 s on one H100.", "r²SCAN in our DFT code: both charges' relaxations, the points of both curves, and the searches for lower electronic states (215 atoms): 4,528 s on 32 vCPUs (Intel Xeon Platinum 8488C).", "r²SCAN relaxation of the perfect supercell, and band edges in the primitive cell, in our DFT code (216 atoms): 182 s on 32 vCPUs (Intel Xeon)."]}